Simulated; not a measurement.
{"formula": "YHfNi2", "space_group": "P4/mmm", "property": "electric field gradients and quadrupole couplings", "method": {"name": "r²SCAN", "program": "our DFT code", "known_error": "In our tests on 74 crystals, 83 quadrupole couplings of various elements lay typically 10% from the measured ones, and within 25% four times in five, though small ones can be far off."}, "notes": ["The gradients are for atoms at rest. Vzz is the tensor's principal value of largest size. A coupling is the size of eQVzz/h, for the isotope's tabulated quadrupole moment Q (Stone, IAEA, INDC(NDS)-0833, 2021).", "Spin–orbit coupling is left out, which can move the gradients at and beside Hf. In our tests it moved some heavy elements' by next to nothing, and Bi's in Bi₂Se₃ by over half.", "The gradient at Ni is less sure than the known error says. In our repeats of gradients over 0.3 × 10²¹ V/m² that passed our other checks, our DFT code's and VASP's sizes differed by over a quarter at 17 of 48 sites of Ni and 12 of 44 of Ir, against 4% of all others."], "caution": "Some of these results are doubtful; see the notes after them.", "values": {"sites": {"Y": {"Vzz_1e21_V_per_m2": -8.61, "asymmetry": 0.0}, "Hf": {"Vzz_1e21_V_per_m2": 13.6, "asymmetry": 0.0, "Vzz_axis": "along c", "isotope": "177Hf", "quadrupole_coupling_size_MHz": 1106, "highest_NQR_line_MHz": 237}, "Ni": {"Vzz_1e21_V_per_m2": -3.4, "asymmetry": 0.0, "isotope": "61Ni", "quadrupole_coupling_size_MHz": 13.3, "highest_NQR_line_MHz": 6.66}}}, "structure": {"cell": {"a": 3.224, "c": 6.737}, "sites": [["Y", "1a", 0, 0, 0], ["Hf", "1b", 0, 0, 0.5], ["Ni", "2h", 0.5, 0.5, 0.2952]], "relaxed_in": "r²SCAN", "starting_structure": "a calculated one from the Alexandria database"}, "ground_state": {"method": "r²SCAN", "program": "our DFT code", "energy_above_hull_meV_per_atom": 54, "magnetic_order": "none"}, "notes_on_the_results": {"notes": ["At Y and Ni, a coarser mesh of k-points may change the gradient by up to a quarter, or by 0.04 × 10²¹ V/m² where it is small."]}, "run_times": {"this_property": ["Our DFT code, r²SCAN single point with electric field gradients (4 atoms, 14,256 k-points): 25 s on 16 vCPUs (AMD EPYC).", "Our DFT code, r²SCAN single point with electric field gradients (4 atoms, 5,408 k-points): 30 s on 4 vCPUs (AMD EPYC).", "Together these used 8.7 vCPU-minutes."]}}